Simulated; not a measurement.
{"formula": "Sr2AlSi", "space_group": "Amm2", "property": "optical response and colour of a metal", "method": {"name": "r²SCAN", "program": "dft", "known_error": "In our tests on 21 metals, its reflectance near 633 nm missed the measured one by 4 percentage points in the median, but by 19 to 28 in copper, TiN and AuAl₂, and in an earlier test by 38 in VN."}, "notes": ["The spectrum is that of independent particles, without local fields or spin–orbit coupling. The free electrons' damping isn't calculated, but taken as 0.1 eV. The transitions between bands are smeared by 0.1 eV, and their lifetimes, which would smooth peaks and dips, are left out.", "A reflectance is a flat surface's at normal incidence, and the colour is that of its mirror reflection in daylight. They and ε are means over polarisations. The film is free-standing and has that mean ε, and the sunlight is AM1.5G. The sphere is far smaller than the wavelength, and a value for a range is a mean over photon energy. The dip is the lowest clear local minimum from 390 to 750 nm, and its place is only rough.", "The lowest plasmon is taken as the first energy at which ε₁ rises through zero with an ε₂ under 2, or under 5 if that zero is sharp. The strongest peak of energy loss can lie far higher. Over 8 eV ε₁ often grazes zero, so the plasmon can be many eV wide, and another zero could have counted. Its energy hasn't been tested against measurement."], "structure": {"cell": {"a": 4.265, "b": 4.792, "c": 11.958}, "sites": [["Sr", "2a", 0, 0, 0], ["Sr", "2b", 0.5, 0, 0.2827], ["Al", "2a", 0, 0, 0.6964], ["Si", "2b", 0.5, 0, 0.5751]], "relaxed_in": "r²SCAN", "starting_structure": "a calculated one from the Alexandria database"}, "values": {"unscreened_plasma_energy_of_free_electrons_eV": 2.15, "least_unscreened_plasma_energy_over_polarisations_eV": 0.96, "polarisation_of_plasmon_and_onset": "along b", "lowest_plasmon_eV": 11.43, "interband_onset_eV": 0.36, "reflectance_percent": {"450 nm": 42, "550 nm": 36, "633 nm": 49, "650 nm": 49}, "permittivity_at_633_nm": {"ε1": 2.2, "ε2": 16}, "dip_in_reflectance": {"wavelength_nm": 540, "reflectance_percent": 35}, "interband_ε2": {"0.5 eV": 2.1, "0.75 eV": 5.5, "1 eV": 8.8, "1.25 eV": 12, "1.5 eV": 13, "2 eV": 14, "3 eV": 11, "5 eV": 6.0}, "colour_CIELAB": {"L*": 69, "a*": 9, "b*": -2, "C*": 9}, "sunlight_absorbed_by_an_opaque_piece_percent": 58, "daylight_through_a_10_nm_film_percent": 37, "width_of_hyperbolic_range_eV": 0.31, "absorption_of_a_small_sphere_in_water_um2_per_um3": {"400 to 700 nm": 17, "700 to 1350 nm": 5.1}, "mean_interband_ε2_from_800_to_2500_nm": 8.6}, "ground_state": {"method": "r²SCAN", "program": "dft", "energy_above_hull_meV_per_atom": 20, "magnetic_order": "none"}, "notes_on_the_results": {"notes": ["The free electrons' plasma energy is 2.15 eV (1.7 along a, 3.1 along b and 1.0 along c). The plasmon is given for light polarised along b, where the crystal conducts best. That polarisation's ε₁ first rises through zero at 0.75 eV, but with an ε₂ of 11 that is too damped to count as a plasmon. The lowest zero that is sharp, or has little loss, is the plasmon at 11.43 eV.", "Up to 8 eV, the mean ε₂ of the transitions between bands has local peaks of 19 at 1.8 eV and 13 at 2.6 eV. For light polarised along b, the ε₂ of the transitions between bands first reaches 1 at 0.36 eV. A clear window, in which it stays under 1 just above the plasmon, is looked for only where the plasmon lies under 5 eV.", "At 633 nm, by axis, ε is −6.5 + 17i along a, 2.8 + 9.5i along b and 10 + 20i along c. Depending on the polarisation, it reflects 60% along a, 37% along b and 49% along c, a contrast of 23 points.", "Between 0.5 and 5 eV, a small sphere of it in water absorbs with its most prominent peak at 2.17 eV, where its cross-section for each volume is 17 μm² per μm³ and ε is −1.7 + 9.2i for the polarisation that absorbs most. By 5 eV that cross-section has risen further, to 87. The sphere's plasmon needs ε₁ near −3.5 and a small ε₂.", "From 0.3 eV, the lowest energy that is looked at, to 0.61 eV the crystal is hyperbolic: ε₁ is negative for one polarisation and positive for another, and in both larger in size than ε₂. The loss matters least at 0.38 eV, where ε is 2.8 + 5.7i along a, −49 + 18i along b and 11 + 3.9i along c. Its upper end is set by the negative ε₁, and just beyond it ε is −7.9 + 8.3i along b."]}, "run_times": {"this_property": ["r²SCAN single point with independent-particle optics (4 atoms, 480 k-points, 240-point k-mesh for the optics, 58 bands, k·p interpolation between the k-points): 35 s on 4 vCPUs (AMD EPYC)."]}}